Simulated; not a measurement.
{"material": "amorphous SiO₂/largely crystalline HfO₂ with an oxide layer of 50% Ag and 50% Tl", "family": "dipole layers between amorphous silica and largely crystalline hafnia", "design": {"dopant": "Ag", "codopant": "Tl", "share": 50}, "added_cations_1e14_per_cm2": {"Ag": 3.63, "Tl": 3.63}, "method": "Learned potentials made this structure. NEP89 quenched the two films, and PET-MAD relaxed them, and then, with every mass set to 25 u, melted the middle of the stack at 5000 K, held it at 3200 K for 4.5 ps, cooled it to 1400 K in 9 ps and then to 100 K, and relaxed it. r²SCAN at 500 eV (PAW, Γ point, dipole correction) then relaxed it for up to 12 steps, towards 0.12 eV/Å. Atoms tagged 0 stayed where the potentials put them, and those tagged 2 moved as one body. The undoped stacks' and crystalline oxides' values were calculated beforehand in the DFT code, with the same PAW files. A threshold shift is the vacuum step of a blank, which is the same stack with a layer of HfO₂, less this stack's.", "check_against_measurements": "This method missed its check: for six elements, differences between mean shifts were 0.32 V off, where 0.25 was allowed and predicting no change gives 0.44. That supports a large change's direction, and not its size. The other quantities are unchecked. No measured shift was compared for Ag. No measured shift was compared for Tl.", "limits": "There is no silicon channel, gate metal or fixed charge, and the layer was put at the interface by hand. The potentials have no explicit long-range electrostatics. PET-MAD's energies favour large dipoles more than r²SCAN's do, so it probably exaggerates differences between layers. The slab's free faces can set its gap. The melt's height is fixed by an assumed volume for each oxide, which the added thickness mostly repeats.", "note": "This is one small glass. Its step scatters from glass to glass by 0.6 to 1.2 V, depending on the layer, so only the mean of many is a prediction. A state's shares are as the DFT code divides it among the atoms, and another division would give other shares.", "zero_of_the_shifts": "The blank only adds HfO₂ to HfO₂, which should shift nothing, yet its vacuum step lies 0.26 ± 0.05 V from that of the stack with no layer, for an unknown cause. So the zero of these shifts is unsure by about that much, and those from the blank were mostly more negative than the measured ones.", "threshold_shift_of_all_cells_V": {"mean": -0.949, "standard_error": 0.081, "cells": 123, "mean_from_the_stack_with_no_layer": -0.672}, "r2SCAN": {"vacuum_step_hafnia_less_silica_eV": 2.708, "slab_gap_eV": 0.812, "highest_filled_state_shares": {"Si": 0.0, "O": 0.58, "Hf": 0.04, "Tl": 0.25, "Ag": 0.12}, "lowest_empty_state_shares": {"Si": 0.12, "O": 0.51, "Hf": 0.0, "Tl": 0.0, "Ag": 0.36}, "threshold_shift_V": -4.236, "largest_force_left_eV_per_angstrom": 0.728, "dopants": {"Ag": {"effective_coordination_number": 3.76, "oxygen_bond_angstrom": 2.379, "share_of_its_oxygens_on_Si": 0.62, "share_of_its_oxygens_on_Hf": 0.38}, "Tl": {"effective_coordination_number": 2.94, "oxygen_bond_angstrom": 2.501, "share_of_its_oxygens_on_Si": 0.0, "share_of_its_oxygens_on_Hf": 1.0}}, "Si_O_Si_bridges": 47, "oxygens_on_one_Si": 2, "O_O_bonds": 0}, "structure_from_the_learned_potentials": {"cell_angstrom": [10.5, 10.5, 29.0], "elements": "Si O O O O O O O O O Si O Si O O Si Si Si O O O O Si O O O O O Si O O Si O O O Si Si O O O O O O O O Si O Si O O Si Si Si O Si Si Si Si O O Si O O Si O O O Si O O Si O O O Hf Hf Hf O O Hf Hf O O O O Hf O O O Hf O O Hf O O O Hf O O Hf Hf Hf O Hf O O O O Hf O Hf O O O Hf Hf O O O O Hf O Hf O Hf O O O O Hf O O O O O O O Hf O O O O Hf Hf O O O Tl Tl Tl Ag Tl Ag Ag Ag O", "tags": "101111111000101100001001001001001111110001001000101111111000110011000111211211111111222211121212121221211221222221112122212122121222112111211222111111111111", "positions_angstrom": [[7.697, 4.392, 12.992], [1.604, 3.578, 8.7], [8.78, 1.687, 9.875], [10.185, 3.606, 10.647], [7.842, 5.431, 11.747], [8.148, 9.683, 9.895], [7.387, 0.167, 12.286], [5.33, 4.668, 10.634], [5.583, 9.538, 10.651], [5.848, 6.997, 9.063], [1.526, 3.075, 7.167], [8.261, 9.441, 5.436], [9.316, 2.368, 11.269], [1.726, 1.472, 7.102], [9.793, 7.11, 12.085], [0.627, 7.941, 11.79], [8.939, 3.014, 6.082], [4.393, 4.19, 7.109], [9.164, 0.213, 7.559], [5.529, 4.785, 6.051], [4.022, 1.141, 10.286], [5.599, 0.946, 6.265], [9.341, 0.075, 5.941], [0.506, 9.418, 12.493], [7.541, 5.536, 7.62], [2.897, 3.779, 6.504], [4.408, 2.646, 12.326], [0.413, 10.182, 5.68], [8.28, 0.438, 8.88], [1.929, 7.221, 12.431], [4.138, 5.215, 8.342], [7.196, 8.347, 6.068], [1.593, 5.334, 10.713], [7.359, 8.041, 11.756], [0.919, 0.214, 10.211], [0.922, 0.358, 11.84], [1.541, 9.363, 9.518], [6.082, 4.308, 13.201], [1.435, 9.415, 7.92], [3.192, 10.084, 6.031], [8.231, 4.339, 5.379], [10.259, 1.417, 12.186], [5.116, 2.912, 7.805], [6.744, 0.899, 8.594], [8.482, 6.759, 9.724], [7.1, 5.345, 6.061], [7.702, 2.66, 7.106], [7.386, 6.855, 8.564], [3.027, 9.235, 10.123], [7.171, 6.848, 5.38], [1.228, 3.847, 10.234], [4.789, 5.901, 9.635], [3.278, 1.823, 11.53], [8.198, 2.996, 12.259], [4.345, 10.121, 9.842], [8.382, 6.873, 11.342], [7.109, 9.561, 11.185], [1.708, 10.411, 6.663], [7.702, 8.119, 7.598], [9.097, 1.572, 5.29], [4.86, 4.195, 12.187], [3.59, 5.14, 12.567], [4.488, 10.1, 8.26], [6.295, 1.896, 7.403], [0.741, 8.119, 10.178], [2.405, 0.747, 12.396], [5.653, 8.899, 6.086], [4.717, 10.113, 6.651], [10.487, 3.394, 6.593], [2.163, 2.874, 11.084], [2.714, 6.095, 11.589], [3.752, 6.728, 10.525], [4.649, 5.909, 23.709], [3.672, 5.926, 19.704], [5.186, 5.914, 18.179], [6.088, 9.412, 22.183], [8.363, 6.3, 15.915], [6.331, 2.373, 20.059], [1.149, 5.858, 20.026], [7.726, 0.661, 19.539], [2.5, 7.629, 19.553], [1.09, 0.869, 18.006], [8.89, 2.37, 19.899], [6.36, 5.88, 19.867], [2.207, 5.911, 23.658], [0.837, 2.412, 22.177], [9.899, 9.411, 23.709], [4.973, 0.662, 21.891], [3.596, 2.437, 19.894], [5.008, 2.388, 18.502], [8.796, 9.403, 19.455], [10.222, 7.662, 21.895], [5.03, 9.458, 18.533], [4.974, 7.66, 21.896], [9.08, 4.063, 17.955], [10.223, 4.162, 21.893], [10.332, 2.441, 18.466], [2.207, 2.412, 23.651], [6.363, 7.916, 18.127], [8.753, 4.16, 23.286], [6.09, 2.411, 22.188], [7.761, 4.133, 19.586], [9.899, 5.911, 23.709], [7.771, 7.625, 19.536], [3.617, 9.388, 19.906], [4.973, 4.16, 21.895], [2.249, 0.659, 21.696], [8.792, 7.129, 17.763], [0.838, 5.912, 22.183], [2.207, 9.415, 23.656], [3.501, 4.159, 23.284], [7.458, 2.414, 23.665], [7.501, 4.157, 21.702], [6.428, 3.931, 18.044], [2.542, 4.215, 19.572], [10.346, 5.819, 18.322], [7.501, 0.667, 21.702], [1.096, 2.413, 20.065], [7.5, 7.661, 21.701], [4.648, 9.41, 23.707], [3.501, 0.66, 23.281], [3.955, 4.145, 17.949], [6.087, 5.91, 22.185], [3.936, 7.702, 17.927], [3.502, 7.66, 23.285], [7.458, 9.415, 23.656], [6.348, 9.5, 20.096], [2.251, 4.163, 21.697], [1.159, 9.428, 19.998], [8.752, 7.661, 23.285], [9.901, 2.41, 23.706], [10.222, 0.661, 21.891], [10.266, 5.77, 16.212], [3.851, 0.669, 18.055], [4.648, 2.409, 23.71], [1.145, 4.091, 18.055], [8.885, 1.111, 17.676], [2.413, 0.647, 19.578], [7.458, 5.912, 23.658], [6.312, 0.66, 18.054], [8.917, 5.853, 19.857], [2.25, 7.661, 21.701], [0.838, 9.411, 22.181], [8.753, 0.661, 23.286], [8.375, 4.859, 14.333], [6.304, 6.049, 16.313], [8.209, 8.1, 15.159], [0.015, 9.381, 17.998], [7.502, 2.646, 16.141], [5.661, 8.127, 15.488], [8.886, 9.573, 13.684], [1.825, 4.797, 15.599], [8.382, 9.931, 16.39], [7.403, 3.839, 9.585], [6.421, 0.192, 14.351], [1.117, 7.471, 18.061]]}, "structure_after_r2SCAN": {"cell_angstrom": [10.5, 10.5, 29.0], "elements": "Si O O O O O O O O O Si O Si O O Si Si Si O O O O Si O O O O O Si O O Si O O O Si Si O O O O O O O O Si O Si O O Si Si Si O Si Si Si Si O O Si O O Si O O O Si O O Si O O O Hf Hf Hf O O Hf Hf O O O O Hf O O O Hf O O Hf O O O Hf O O Hf Hf Hf O Hf O O O O Hf O Hf O O O Hf Hf O O O O Hf O Hf O Hf O O O O Hf O O O O O O O Hf O O O O Hf Hf O O O Tl Tl Tl Ag Tl Ag Ag Ag O", "tags": "101111111000101100001001001001001111110001001000101111111000110011000111211211111111222211121212121221211221222221112122212122121222112111211222111111111111", "positions_angstrom": [[7.749, 4.239, 12.939], [1.604, 3.578, 8.7], [8.884, 1.664, 9.773], [10.18, 3.608, 10.628], [7.926, 5.352, 11.743], [8.129, 9.675, 9.871], [7.559, -0.088, 12.43], [5.336, 4.704, 10.636], [5.613, 9.641, 10.674], [5.848, 6.997, 9.063], [1.526, 3.075, 7.167], [8.261, 9.441, 5.436], [9.32, 2.333, 11.204], [1.726, 1.472, 7.102], [9.768, 7.156, 12.027], [0.605, 7.989, 11.8], [8.939, 3.014, 6.082], [4.393, 4.19, 7.109], [9.164, 0.213, 7.559], [5.529, 4.785, 6.051], [4.005, 1.179, 10.266], [5.599, 0.946, 6.265], [9.341, 0.075, 5.941], [0.519, 9.451, 12.484], [7.541, 5.536, 7.62], [2.897, 3.779, 6.504], [4.434, 2.69, 12.302], [0.413, 10.182, 5.68], [8.28, 0.438, 8.88], [1.906, 7.237, 12.406], [4.138, 5.215, 8.342], [7.196, 8.347, 6.068], [1.586, 5.358, 10.677], [7.236, 7.897, 11.58], [0.953, 0.25, 10.215], [0.921, 0.384, 11.863], [1.554, 9.393, 9.535], [6.13, 4.369, 13.199], [1.435, 9.415, 7.92], [3.192, 10.084, 6.031], [8.231, 4.339, 5.379], [10.271, 1.464, 12.166], [5.116, 2.912, 7.805], [6.744, 0.899, 8.594], [8.507, 6.679, 9.684], [7.1, 5.345, 6.061], [7.702, 2.66, 7.106], [7.386, 6.855, 8.564], [3.051, 9.254, 10.111], [7.171, 6.848, 5.38], [1.22, 3.863, 10.241], [4.778, 5.914, 9.648], [3.291, 1.865, 11.537], [8.006, 2.885, 11.968], [4.363, 10.158, 9.86], [8.378, 6.807, 11.318], [7.144, 9.502, 11.22], [1.708, 10.411, 6.663], [7.702, 8.119, 7.598], [9.097, 1.572, 5.29], [4.891, 4.235, 12.212], [3.607, 5.179, 12.532], [4.488, 10.1, 8.26], [6.295, 1.896, 7.403], [0.748, 8.151, 10.173], [2.409, 0.796, 12.39], [5.653, 8.899, 6.086], [4.717, 10.113, 6.651], [10.487, 3.394, 6.593], [2.189, 2.917, 11.066], [2.698, 6.118, 11.578], [3.72, 6.751, 10.489], [5.44, 5.116, 23.66], [4.415, 5.136, 19.665], [5.927, 5.042, 18.216], [6.878, 8.619, 22.133], [9.006, 5.684, 15.889], [7.121, 1.569, 20.01], [1.882, 5.09, 19.992], [8.608, -0.108, 19.497], [3.208, 6.856, 19.492], [1.942, 0.2, 17.93], [9.703, 1.628, 19.88], [7.141, 5.126, 19.827], [2.998, 5.118, 23.608], [1.628, 1.618, 22.128], [10.69, 8.618, 23.66], [5.764, -0.131, 21.842], [4.35, 1.623, 19.862], [5.753, 1.592, 18.515], [9.622, 8.673, 19.296], [11.012, 6.868, 21.845], [5.824, 8.663, 18.533], [5.765, 6.867, 21.846], [9.823, 3.306, 17.869], [11.014, 3.369, 21.844], [11.148, 1.662, 18.404], [2.998, 1.618, 23.601], [7.229, 7.258, 17.99], [9.544, 3.367, 23.237], [6.881, 1.618, 22.138], [8.565, 3.373, 19.57], [10.69, 5.118, 23.659], [8.598, 6.963, 19.47], [4.414, 8.575, 19.868], [5.764, 3.367, 21.845], [3.039, -0.134, 21.646], [9.581, 6.388, 17.697], [1.629, 5.119, 22.134], [2.998, 8.622, 23.606], [4.292, 3.366, 23.234], [8.249, 1.621, 23.616], [8.292, 3.364, 21.653], [7.178, 3.162, 18.049], [3.274, 3.416, 19.539], [11.091, 5.04, 18.252], [8.291, -0.127, 21.653], [1.87, 1.632, 20.03], [8.291, 6.868, 21.652], [5.439, 8.617, 23.657], [4.292, -0.134, 23.231], [4.711, 3.332, 17.94], [6.878, 5.117, 22.135], [4.77, 6.908, 17.875], [4.293, 6.866, 23.235], [8.248, 8.621, 23.606], [7.164, 8.701, 20.052], [3.042, 3.37, 21.647], [1.963, 8.585, 19.909], [9.543, 6.867, 23.236], [10.692, 1.616, 23.657], [11.012, -0.133, 21.842], [10.878, 5.007, 16.022], [4.652, -0.15, 17.983], [5.439, 1.615, 23.66], [1.891, 3.346, 18.01], [9.636, 0.444, 17.631], [3.126, -0.202, 19.516], [8.249, 5.119, 23.608], [7.104, -0.123, 17.999], [9.693, 5.097, 19.792], [3.041, 6.868, 21.651], [1.629, 8.618, 22.132], [9.544, -0.133, 23.236], [8.714, 4.397, 14.161], [6.988, 5.246, 16.327], [8.75, 7.403, 15.012], [1.143, 8.594, 17.004], [8.454, 2.101, 16.236], [5.97, 7.167, 15.597], [8.342, 9.132, 13.953], [2.741, 5.113, 15.845], [8.901, 8.974, 16.706], [7.433, 3.896, 9.678], [6.682, -0.153, 15.745], [2.064, 6.446, 17.838]]}, "run_times": ["melt and quench of 2 cells with the learned potential PET-MAD, 64 runs (156 atoms): 1,989 to 6,281 s each on 4 vCPUs (AMD EPYC, Intel Xeon).", "r²SCAN relaxation, 124 runs (156 atoms): 122 to 889 s each on 16 vCPUs (AMD EPYC, Intel Xeon).", "HSE06 single point, 4 runs (156 atoms): 450 to 810 s each on 16 vCPUs (AMD EPYC, Intel Xeon)."]}